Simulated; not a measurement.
{"formula": "YFeSn3", "space_group": "Cmmm", "property": "Bader charges", "method": {"name": "r²SCAN, with Bader's analysis of the density", "program": "our DFT code", "known_error": "In our tests on over 100 crystals, our DFT code's and VASP's mean charges of an element differed by 0.01 e in the median, and by about 0.3 e at most, in perchlorates, where our DFT code's match a calculation with all the electrons."}, "notes": ["Sites are numbered by element in the order of the structure's list, and are given only where an element's atoms differ by 0.05 e or more.", "A Bader charge is not an oxidation state: in a salt it's usually smaller, and in an alloy it also counts how the atoms share the space.", "Our own script averages the atoms' charges, and gives any maximum of the density on a bond between two like atoms of a non-metal or metalloid to those atoms.", "Electrons between the atoms, as in an electride, count as an atom's unless the density has a maximum there.", "The values leave out spin–orbit coupling.", "The remaining notes are on the crystal's structure and ground state.", "r²SCAN puts the magnetic metals Cr, Fe and Co too low in energy beside many of their compounds, so one that has been made can seem unstable, most of all where that element is among its competing phases. r²SCAN puts grey tin, the reference for Sn, about 0.1 eV per atom too far below white tin, the metal (against the real difference in Mehl et al., arXiv:2010.07168). So a metal's formation energy can be about 0.1 eV too high for each Sn atom, as our fit to measured intermetallics also finds, with a wide scatter. That changes its energy above the hull only where elemental Sn is a competing phase.", "r²SCAN can give a metal moments that are too large, or that the real one lacks, and can choose the wrong order."], "caution": "The crystal's structure or ground state is in some doubt; see the notes after the results.", "values": {"mean_charges_e": {"Y": 1.66, "Fe": -0.31, "Sn": -0.45}, "charges_of_unlike_sites_e": {"Sn1": -0.2, "Sn2": -0.2, "Sn3": -0.94}, "mean_basin_volumes_Å3": {"Y": 18.2, "Fe": 16.5, "Sn": 28.6}}, "structure": {"cell": {"a": 4.497, "b": 24.075, "c": 4.453}, "sites": [["Y", "4i", 0, 0.1681, 0], ["Fe", "4j", 0, 0.3889, 0.5], ["Sn", "4i", 0, 0.4395, 0], ["Sn", "4j", 0, 0.061, 0.5], ["Sn", "4j", 0, 0.2863, 0.5]], "relaxed_in": "r²SCAN", "starting_structure": "a guess, made by putting other elements into a known structure and scaling its cell"}, "ground_state": {"method": "r²SCAN", "program": "our DFT code", "energy_above_hull_meV_per_atom": 169, "magnetic_order": "antiferromagnetic"}, "notes_on_the_results": {"notes": ["The remaining notes are on the crystal's structure and ground state.", "In its magnetic order, a distortion shifts atoms by up to 0.02 Å, which is averaged out in the structure that is given."]}, "run_times": {"this_property": ["Our DFT code, r²SCAN single point with Bader charges (20 atoms, 192 k-points, spin-polarised): 2.2 min on 16 vCPUs (Intel Xeon)."]}}